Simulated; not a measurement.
{"material": "amorphous Hf₆₂Sc₂₄Al₁₄ oxide", "family": "amorphous high-κ oxides", "design": {"base": "Hf", "second": "Al", "second_percent": 14, "third": "Sc", "third_percent": 24, "fourth": null, "fourth_percent": 0, "nitrogen": 0}, "nominal_atomic_percent": {"Al": 4.98, "Hf": 22.06, "O": 64.41, "Sc": 8.54}, "method": "One cell of this glass, which learned potentials quenched from the melt and DFT then relaxed. One cell's values scatter about the glass's. Springs kept the hot anions from pairing. So fast a quench leaves more disorder than a real glass has, and the composition may really crystallise or unmix. VASP then calculated the cells in r²SCAN+rVV10 at one k-point, without spin. A cell counts as relaxed if no force is over 0.15 eV/Å. A learned potential proposes how the ions follow a strain or a field, and directions in which it slides are pinned. That can leave one cell's modulus a fifth too high. The moduli are Voigt's averages, an upper bound. Neighbours are counted within 1.32 times the cation's usual distance to its three nearest anions, and their means are over the cations. The mean bond length averages each kind of bond's median. The formation energy is from the elements' crystals and molecules, whose runs had their own cutoff and k-meshes, with no correction. The electrons' responses are plain r²SCAN's. The spectrum is of independent electrons on a finer mesh, with the empty bands raised by HSE06's shift. Tauc's line is fitted where α is 30,000 to 200,000 per cm, and no gap is given where it ends well below the cells' lowest transitions. The index is at 633 nm, from ε∞ in a finite field, with that spectrum's dispersion.", "check_against_measurements": {"summary": "Against measurements on dense films and bulk glasses of oxides and oxynitrides, this method's mean error, and its root-mean-square error in a change, were: density 1% low and 5% (45 cases); Young's modulus 18% low and 21% (29 cases); index 1% high and 3% (34 cases); dielectric constant κ 3% low and 37% (76 cases); Tauc gap 13% low and 23% (31 cases, and 1 with no value). Over amorphous materials of all sorts, they were 1% high and 2% for 50 bond lengths, and 1% high and 13% for 53 coordination numbers. No formation energy or thermal conductivity was compared.", "properties": {"density": {"bar": "met", "least_change_taken_as_resolved": "12%"}, "Young's modulus": {"bar": "missed, with an error in a change of 21% (23% among films), against a bar of 11% and 64% for predicting no change", "least_change_taken_as_resolved": "26%"}, "refractive index": {"bar": "missed, with an error in a change of 4.1% among films, against a bar of 3.5% and 19% for predicting no change", "least_change_taken_as_resolved": "7%"}, "dielectric constant κ": {"bar": "missed, with an error in a change of 37% (45% among films), against a bar of 15% and 90% for predicting no change", "least_change_taken_as_resolved": "57%"}, "Tauc gap": {"bar": "missed, with an error in a change of 23%, against a bar of 9% and 39% for predicting no change", "least_change_taken_as_resolved": "26%"}, "mean bond length": {"bar": "missed, with an error in a change of 2.7% among films, against a bar of 2% and 22% for predicting no change", "least_change_taken_as_resolved": "4%"}, "mean coordination number": {"bar": "missed, with an error in a change of 13% (15% among films), against a bar of 10% and 69% for predicting no change", "least_change_taken_as_resolved": "17%"}}}, "atoms_in_the_cell": {"Al": 5, "Hf": 22, "O": 65, "Sc": 9}, "density_g_per_cm3": 7.639, "youngs_modulus_gpa": 145.401, "mean_coordination": 6.028, "mean_bond_length_angstrom": 2.08, "formation_energy_ev_per_atom": -3.672, "static_dielectric_constant": 19.913, "refractive_index": 2.067, "tauc_gap_ev": 5.41, "bulk_modulus_gpa": 126.435, "shear_modulus_gpa": 55.567, "electronic_dielectric_constant": 4.15, "hse06_gap_between_levels_at_gamma_ev": 5.187, "failures": [], "structure_from_the_learned_potential": {"cubic_cell_side_angstrom": 10.643, "positions_angstrom": {"Al": [[4.023, 1.061, 1.511], [0.862, 1.832, 9.385], [5.597, 1.004, 6.626], [7.42, 5.108, 8.564], [0.035, 8.029, 6.341]], "Hf": [[0.404, 2.789, 5.074], [1.004, 9.616, 8.312], [5.395, 3.949, 2.951], [3.32, 3.918, 10.276], [3.62, 7.984, 3.165], [5.092, 5.972, 5.934], [3.25, 3.353, 6.892], [10.078, 10.462, 4.451], [8.746, 0.805, 0.776], [3.012, 8.697, 6.026], [8.778, 4.275, 3.015], [6.084, 6.022, 0.672], [1.843, 7.022, 0.743], [10.229, 4.837, 7.499], [3.803, 0.618, 8.864], [6.053, 9.021, 0.562], [10.382, 4.764, 10.451], [0.692, 2.353, 2.087], [8.33, 6.897, 5.001], [1.049, 10.035, 0.87], [7.245, 3.424, 5.74], [6.097, 8.249, 8.068]], "O": [[10.449, 9.681, 2.54], [8.034, 10.541, 4.265], [5.51, 0.626, 4.779], [5.064, 10.349, 1.928], [6.97, 1.845, 1.251], [5.552, 9.897, 6.98], [4.451, 2.148, 2.87], [9.938, 8.529, 7.949], [4.876, 9.923, 9.851], [10.552, 6.549, 0.713], [2.412, 8.76, 1.693], [1.086, 1.244, 3.949], [4.27, 1.996, 0.02], [5.414, 1.735, 8.351], [9.233, 3.879, 5.043], [9.52, 3.756, 1.244], [9.961, 6.348, 6.253], [1.032, 3.699, 6.733], [0.083, 1.385, 0.374], [9.185, 6.194, 3.259], [6.643, 4.426, 9.953], [9.887, 1.374, 5.862], [4.406, 5.287, 3.988], [5.274, 3.747, 6.152], [10.263, 3.184, 9.006], [2.605, 3.134, 4.88], [8.975, 5.789, 9.138], [4.656, 4.471, 1.133], [1.606, 7.653, 7.233], [7.327, 8.091, 6.39], [7.006, 4.931, 2.173], [9.719, 8.461, 4.872], [3.763, 1.389, 6.507], [9.496, 1.66, 2.664], [4.248, 7.454, 7.309], [2.459, 2.487, 8.757], [2.918, 9.874, 7.712], [2.311, 7.306, 4.658], [1.484, 3.736, 0.512], [0.929, 5.472, 8.815], [0.907, 9.65, 6.031], [6.938, 5.406, 5.027], [1.318, 8.486, 10.032], [8.085, 1.423, 9.597], [5.115, 7.528, 1.765], [2.267, 0.971, 1.732], [7.344, 8.048, 3.682], [7.72, 7.372, 0.796], [3.053, 6.011, 10.25], [7.623, 9.955, 1.602], [0.576, 3.982, 3.36], [4.873, 7.867, 4.891], [9.771, 9.673, 0.066], [8.263, 3.918, 7.509], [7.054, 2.927, 3.768], [0.005, 0.723, 8.285], [1.945, 0.294, 9.821], [3.115, 5.36, 6.252], [3.911, 4.51, 8.479], [6.406, 6.102, 7.591], [3.207, 9.772, 4.28], [7.407, 9.022, 9.381], [5.607, 7.293, 9.864], [7.286, 1.617, 6.584], [2.56, 6.264, 2.432]], "Sc": [[2.352, 5.284, 4.208], [6.674, 0.864, 3.064], [3.397, 1.139, 4.457], [9.106, 8.042, 9.721], [8.788, 8.224, 2.335], [6.361, 2.388, 10.06], [6.48, 9.34, 5.065], [2.778, 6.289, 8.202], [8.982, 1.718, 7.803]]}}, "structure_relaxed_by_dft": {"cubic_cell_side_angstrom": 10.617, "positions_angstrom": {"Al": [[4.042, 1.076, 1.51], [0.86, 1.836, 9.359], [5.564, 1.008, 6.595], [7.396, 5.091, 8.55], [0.046, 8.004, 6.295]], "Hf": [[0.397, 2.777, 5.066], [0.97, 9.582, 8.306], [5.377, 3.969, 2.989], [3.319, 3.913, 10.258], [3.604, 7.926, 3.172], [5.058, 5.961, 5.924], [3.238, 3.347, 6.888], [10.065, 10.437, 4.425], [8.75, 0.794, 0.759], [3.018, 8.695, 6.019], [8.743, 4.234, 3.013], [6.056, 5.998, 0.677], [1.834, 6.997, 0.747], [10.207, 4.827, 7.49], [3.789, 0.606, 8.83], [6.056, 8.992, 0.568], [10.346, 4.754, 10.433], [0.702, 2.354, 2.08], [8.298, 6.863, 5.006], [1.085, 10.007, 0.865], [7.224, 3.407, 5.735], [6.076, 8.236, 8.056]], "O": [[10.413, 9.678, 2.486], [8.021, 10.494, 4.244], [5.499, 0.638, 4.76], [5.098, 10.348, 1.914], [6.984, 1.838, 1.24], [5.497, 9.876, 6.96], [4.455, 2.163, 2.866], [9.901, 8.479, 7.911], [4.884, 9.898, 9.813], [10.498, 6.567, 0.688], [2.42, 8.725, 1.701], [1.09, 1.238, 3.937], [4.275, 1.995, 0.015], [5.38, 1.756, 8.306], [9.201, 3.864, 5.046], [9.486, 3.739, 1.238], [9.948, 6.326, 6.22], [1.029, 3.682, 6.725], [0.094, 1.407, 0.372], [9.15, 6.161, 3.257], [6.615, 4.411, 9.936], [9.848, 1.36, 5.833], [4.362, 5.338, 3.986], [5.238, 3.725, 6.1], [10.236, 3.186, 8.99], [2.596, 3.134, 4.86], [8.953, 5.765, 9.116], [4.633, 4.454, 1.168], [1.601, 7.644, 7.212], [7.31, 8.084, 6.379], [6.982, 4.919, 2.178], [9.7, 8.426, 4.812], [3.724, 1.372, 6.485], [9.474, 1.657, 2.665], [4.24, 7.44, 7.297], [2.451, 2.498, 8.744], [2.885, 9.844, 7.702], [2.281, 7.293, 4.672], [1.482, 3.743, 0.528], [0.937, 5.464, 8.808], [0.889, 9.636, 6.001], [6.897, 5.38, 5.006], [1.391, 8.452, 9.997], [8.065, 1.405, 9.562], [5.093, 7.51, 1.765], [2.288, 0.976, 1.729], [7.308, 8.012, 3.685], [7.691, 7.349, 0.805], [3.074, 5.99, 10.25], [7.653, 9.91, 1.576], [0.55, 3.971, 3.358], [4.847, 7.856, 4.895], [9.824, 9.675, 10.584], [8.236, 3.902, 7.497], [7.047, 2.917, 3.759], [0.016, 0.741, 8.247], [1.939, 0.309, 9.792], [3.088, 5.351, 6.262], [3.921, 4.511, 8.459], [6.4, 6.085, 7.563], [3.211, 9.747, 4.256], [7.398, 8.99, 9.37], [5.593, 7.27, 9.838], [7.258, 1.597, 6.563], [2.511, 6.229, 2.444]], "Sc": [[2.302, 5.279, 4.228], [6.691, 0.876, 3.054], [3.379, 1.14, 4.425], [9.093, 8.005, 9.712], [8.781, 8.168, 2.365], [6.349, 2.37, 10.031], [6.456, 9.318, 5.048], [2.776, 6.303, 8.21], [8.956, 1.698, 7.781]]}}, "run_times": ["melt and quench on the learned potential PET-MAD-S 1.6 (with VASP's single points, to correct its pressure), 6 runs (96 to 104 atoms): 7,097 to 10,346 s each on 4 vCPUs (AMD EPYC).", "r²SCAN+rVV10 relaxation in VASP, 6 runs (96 to 104 atoms): 332 to 1,510 s each on 16 vCPUs (AMD EPYC, Intel Xeon).", "r²SCAN response to a field in VASP, 4 runs (96 to 104 atoms): 1,127 to 2,661 s each on 16 vCPUs (AMD EPYC, Intel Xeon).", "r²SCAN+rVV10 force constants in VASP, 4 runs (96 to 104 atoms): 804 to 1,437 s each on 16 vCPUs (AMD EPYC, Intel Xeon).", "r²SCAN+rVV10 elastic constants in VASP, 6 runs (96 to 104 atoms): 937 to 1,968 s each on 16 vCPUs (AMD EPYC).", "HSE06 levels in VASP, 4 runs (96 to 104 atoms): 311 to 473 s each on 16 vCPUs (AMD EPYC, Intel Xeon).", "r²SCAN optical spectrum in VASP, 4 runs (96 to 104 atoms): 871 to 1,238 s each on 16 vCPUs (AMD EPYC, Intel Xeon)."]}